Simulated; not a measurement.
{"formula": "TlHIBr", "space_group": "R3m", "property": "spin–orbit splittings at the band edges", "method": {"name": "r²SCAN with spin–orbit coupling", "program": "dft", "known_error": "In our tests on 11 semiconductors with no atom heavier than tellurium, r²SCAN's split-off energies were typically 5% under the measured ones (in Carrier and Wei, arXiv:cond-mat/0403409), while its gaps are usually too narrow, and its spin splittings have had only one test against measurement (Sakano et al., arXiv:1205.3005)."}, "notes": ["The bands, and so the gap, were made self-consistent with spin–orbit coupling, with no atom moved.", "Coordinates of k are in the reciprocal axes of the conventional cell.", "The remaining notes are on the crystal's structure and ground state.", "Without spin–orbit coupling, the gap in r²SCAN+rVV10 of a halide of Tl or Pb is typically about 10% too narrow.", "With spin–orbit coupling a gap in r²SCAN+rVV10 is usually too narrow, so it needn't be nearer the real one than the gap without."], "structure": {"cell": {"a": 5.062, "c": 21.591}, "sites": [["Tl", "3a", 0, 0, 0], ["H", "3a", 0, 0, 0.4883], ["I", "3a", 0, 0, 0.5868], ["Br", "3a", 0, 0, 0.4168]], "relaxed_in": "r²SCAN+rVV10", "starting_structure": "a calculated one from the Alexandria database"}, "values": {"r²SCAN_gap_without_the_coupling_eV": 3.54, "r²SCAN_gap_with_the_coupling_eV": 3.11, "valence_top_at": "near k = (0.15, 0.15, 1.48)", "conduction_bottom_at": "near k = (0.01, 0.01, 1.47)", "valence_spin_splitting_meV": 260, "conduction_spin_splitting_meV": 7, "conduction_spin_splitting_coefficient_α_eV_Å": 0.21}, "ground_state": {"method": "r²SCAN+rVV10", "program": "dft", "energy_above_hull_meV_per_atom": 96, "magnetic_order": "none"}, "notes_on_the_results": {"notes": ["Without the coupling, neither edge is a threefold level that lies clear of the other bands, so no split-off energy is given.", "Spins at the valence edge: the band's two branches lie 255 meV apart. The edge is a valley away from the k-points at which time reversal makes them meet, so it has no linear coefficient. Of such points the band comes nearest to the edge at the zone-boundary point k = (0, 0.5, 1), 264 meV lower, near which its branches part by 2αk, with α of 0.92 eV Å along [1 0 0], 0.30 roughly along [1 2 0], and next to nothing at right angles to both.", "Spins at the conduction edge: the band's two branches lie 7.0 meV apart. The edge lies 0.020 Å⁻¹ from the zone-boundary point k = (0, 0, 1.5), where time reversal makes them meet, and under 1 meV lower than the band there. Near that point they part by 2αk, with a linear coefficient α of 0.21 eV Å across [0 0 1] and next to nothing along it. The spins circle round the point at right angles to k, in Rashba's pattern. Their component along any one axis makes up at most 50% of their squared length, with each direction of k weighted by its splitting squared. Rashba's pattern makes up 100% of the spins' squared length, with the same weights."]}, "run_times": {"this_property": ["r²SCAN single point, 2 runs (4 atoms): 10 s (108 k-points) and 15 s (256 k-points) on 4 vCPUs (Intel Xeon).", "r²SCAN single point with band energies, 4 runs (4 atoms, 108 k-points): from 11 s (bands at 15 k-points) to 21 s (bands at 60 k-points) on 4 vCPUs (Intel Xeon), summing to 61 s.", "r²SCAN+SOC single point with band energies (4 atoms, 108 k-points, with a search for the band edges over many further k-points): 7 s on 16 vCPUs (Intel Xeon).", "Together these used 7.6 vCPU-minutes."]}}